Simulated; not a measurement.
{"formula": "Ba2BiSbS5", "space_group": "Cmc2_1", "property": "a calculation that gave no result", "of": {"calculation": "an absorption spectrum with spin–orbit coupling", "settings": {"gap": "HSE06", "wavelength": 589, "thickness": 500}}, "method": {"name": "an absorption spectrum with spin–orbit coupling, for the crystal as relaxed in r²SCAN+rVV10", "program": "dft"}, "notes": ["The remaining notes are on the crystal's structure and ground state.", "The ground state's two gaps alone don't show whether spin–orbit coupling has inverted the bands.", "Without spin–orbit coupling, the gap in r²SCAN+rVV10 of a compound of Pb, Bi or Po can be far wider than the real one, as it is in PbTe and Bi₂Te₃.", "With spin–orbit coupling a gap in r²SCAN+rVV10 is usually too narrow, unless the bands are inverted, so it needn't be nearer the real one than the gap without."], "structure": {"cell": {"a": 4.315, "b": 18.139, "c": 12.828}, "sites": [["Ba", "4a", 0, 0.1047, 0], ["Ba", "4a", 0, 0.1341, 0.3746], ["Bi", "4a", 0, 0.2177, 0.6565], ["Sb", "4a", 0, 0.4589, 0.226], ["S", "4a", 0, 0.0631, 0.6121], ["S", "4a", 0, 0.2763, 0.0161], ["S", "4a", 0, 0.329, 0.3052], ["S", "4a", 0, 0.3643, 0.6854], ["S", "4a", 0, 0.4931, 0.9147]], "relaxed_in": "r²SCAN+rVV10", "starting_structure": "a calculated one from the Alexandria database"}, "ground_state": {"method": "r²SCAN+rVV10", "program": "dft", "energy_above_hull_meV_per_atom": 75, "magnetic_order": "none"}, "notes_on_the_results": {"notes": ["With spin–orbit coupling r²SCAN's bands have no gap, against 0.39 eV without it, and a metal's spectrum with the coupling hasn't been set up here."]}, "run_times": {"this_calculation": ["r²SCAN single point, 2 runs (18 atoms): 19 s (20 k-points) and 49 s (80 k-points) on 4 vCPUs (AMD EPYC).", "r²SCAN single point with band energies, 2 runs (18 atoms, 80 k-points): 24 s (bands at 69 k-points) and 40 s (bands at 11 k-points) on 16 vCPUs.", "r²SCAN+SOC single point with band energies (18 atoms, 40 k-points, with a search for the band edges over many further k-points): 56 s on 16 vCPUs (AMD EPYC).", "Together these used 37 vCPU-minutes."]}}